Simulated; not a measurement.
{"formula": "Cs2SnF4", "space_group": "Cmcm", "property": "effective masses", "method": {"name": "r²SCAN without spin–orbit coupling or phonons, as the bare bands' conductivity masses, averaged over each edge's carriers at 300 K", "program": "The DFT code and BoltzTraP2 26.3.1", "known_error": "In our tests against HSE06 with spin–orbit coupling, r²SCAN's mean masses were 8% off for the electrons of 12 semiconductors and 13% off for the holes of nine, which were mostly too light."}, "notes": ["A carrier's mass is the harmonic mean over directions.", "The distance to the next band is the least at one k-point, among the states within 0.1 eV of the edge.", "Values are capped at 50 mₑ. A heavier mass is only rough, and the interpolation's noise can make it far too light.", "Coordinates of k are in the reciprocal axes of the conventional cell.", "The remaining notes are on the crystal's structure and ground state.", "The gap of a halide in r²SCAN is typically 25 to 35% too narrow, by our tests."], "values": {"electron_mass_mₑ": 0.66, "electron_masses_by_direction_mₑ": {"along c": 0.24, "along b": 4.7, "along a": 6.8}, "electron_density_of_states_mass_mₑ": 1.6, "effective_density_of_conduction_states_at_300_K_per_cm3": 5.1e+19, "conduction_bottom_at": "zone-boundary point k = (0, 1, 0)", "distance_to_the_next_conduction_band_eV": 1.6, "hole_mass_mₑ": 1.0, "hole_masses_by_direction_mₑ": {"along c": 0.35, "along b": "over 50", "along a": "over 50"}, "hole_density_of_states_mass_mₑ": 5.3, "effective_density_of_valence_states_at_300_K_per_cm3": 3e+20, "valence_top_at": "Γ", "distance_to_the_next_valence_band_eV": 1.56}, "structure": {"cell": {"a": 9.539, "b": 12.506, "c": 6.102}, "sites": [["Cs", "8g", 0.2314, 0.1498, 0.25], ["Sn", "4c", 0, 0.4181, 0.25], ["F", "8f", 0, 0.2974, 0.0238], ["F", "8g", 0.2264, 0.3907, 0.25]], "relaxed_in": "r²SCAN", "starting_structure": "a calculated one from the Alexandria database"}, "ground_state": {"method": "r²SCAN", "program": "dft", "energy_above_hull_meV_per_atom": 12, "magnetic_order": "none"}, "notes_on_the_results": {"notes": ["Holes, whose edge lies at Γ: 0.35 mₑ along c, 91 along b and 110 along a, with a harmonic mean of 1.04. Their density-of-states mass, with all bands and valleys, is 5.25 mₑ. At the edge's own wavevector, the next band lies 1.91 eV lower. Among the states within 0.1 eV of the edge, that vertical distance falls to about 1.56 eV."]}, "run_times": {"this_property": ["r²SCAN single point with band energies, 2 runs (14 atoms, 24 k-points): 10 s (bands at 1 k-point) and 40 s (bands at 39 k-points) on 4 vCPUs (Intel Xeon).", "r²SCAN single point with band energies, 5 runs (14 atoms, 24 k-points): from 13 s (bands at 251 k-points) to 27 s (bands at 320 k-points) on 16 vCPUs (Intel Xeon), summing to 97 s.", "BoltzTraP2, band interpolation and Boltzmann transport (14 atoms, 2 bands, 621 irreducible k-points): 12 s on 4 vCPUs (Intel Xeon).", "Together these used 30 vCPU-minutes."]}}